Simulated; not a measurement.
{"formula": "Y5ZnIn4", "space_group": "P4/mmm", "property": "orbital make-up of the electronic states", "method": {"name": "r²SCAN, with Löwdin's projections of the states", "program": "our DFT code", "known_error": "In our tests on 61 crystals, our DFT code and VASP agreed within 0.05 eV on a centre and 1 point on a share nine times in ten, but another choice of orbitals often changes a share by 10 to 60% of itself, and typically moves a centre by 0.1 eV, or by 0.3 for an early metal's d and 0.7 for a metal's p."}, "notes": ["Our DFT code projects the states on free atoms' orbitals, made orthogonal by Löwdin's method, and our own script averages over energy, so counts and shares are approximate.", "A shell's centre is the mean energy of the middle 80% of its filled states, over all its element's atoms, and its marks are the means around their 10% and 90% points. Its count includes its share of the bonds, so a formally empty shell has one too.", "In our tests against measurement (in arXiv:1505.05245 and arXiv:2007.11150), r²SCAN put the d states of Zn and Cd 1.6 to 3.2 eV too high.", "Energies are from the Fermi level, and states are counted down to −17 eV. A shell may have gaps between its marks, so its centre is a mean and needn't be a level. Weight in a distant band can pull a mark far out, and the centre too.", "Densities of states are of both spins, and are converged to about 5%, except beside narrow peaks and in dips. Those at the Fermi level are averaged over about 0.1 eV, so beside a steep edge they take in its tail.", "The rest of the states lies in shells that aren't named, such as most elements' outer s, or in no orbital, as between the atoms. Most metals' empty p shells aren't projected on, so their neighbours' counts and shares take in part of that weight.", "The d shell of Y is wide enough to take in part of the neighbours' states, so its weight in the filled states and at the Fermi level can be too high.", "These states are calculated without spin–orbit coupling, which would split In 5p."], "caution": "The crystal's structure or ground state is in some doubt; see the notes after the results.", "structure": {"cell": {"a": 3.595, "c": 19.86}, "sites": [["Y", "1a", 0, 0, 0], ["Y", "2g", 0, 0, 0.208], ["Y", "2g", 0, 0, 0.413], ["Zn", "1d", 0.5, 0.5, 0.5], ["In", "2h", 0.5, 0.5, 0.1044], ["In", "2h", 0.5, 0.5, 0.3121]], "relaxed_in": "r²SCAN", "starting_structure": "a calculated one from the Alexandria database"}, "values": {"filled_shells": {"Y 4d": {"electrons_per_atom": 2.2, "centre_eV": -1.92, "lower_mark_eV": -5.4, "upper_mark_eV": -0.3}, "Zn 3d": {"electrons_per_atom": 9.9, "centre_eV": -7.34, "lower_mark_eV": -7.4, "upper_mark_eV": -7.2}, "In 5s": {"electrons_per_atom": 1.2, "centre_eV": -5.86, "lower_mark_eV": -7.4, "upper_mark_eV": -3.2}, "In 5p": {"electrons_per_atom": 2.3, "centre_eV": -2.18, "lower_mark_eV": -5.3, "upper_mark_eV": -0.7}}, "states_at_the_fermi_level_per_eV_per_atom": 0.41, "mean_states_per_eV_per_atom_in_ranges_from_the_fermi_level": {"−1.5 to 0 eV": 0.59, "−0.3 to 0 eV": 0.41, "0 to 0.3 eV": 0.48, "0 to 1.5 eV": 0.85}, "shares_at_the_fermi_level_percent": {"Y 4d": 73, "In 5p": 15, "In 5s": 3, "the rest": 7}, "states_at_the_fermi_level_per_eV_per_atom_of_its_element": {"Y 4d": 0.6, "Zn 3d": 0.008, "In 5s": 0.035, "In 5p": 0.16}}, "ground_state": {"method": "r²SCAN", "program": "our DFT code", "energy_above_hull_meV_per_atom": 24, "magnetic_order": "antiferromagnetic", "kind_of_order_is_decided_in_this_method": false}, "notes_on_the_results": {"notes": ["Within 1.5 eV of the Fermi level the density of states, per eV and atom and averaged over about 0.1 eV, is highest (1.15) at +1.40 eV. Within 1.5 eV of the Fermi level it is lowest (0.38) at −0.10 eV.", "The remaining notes are on the crystal's structure and ground state.", "The magnetic order is undecided, since the lowest states are too close to rank with confidence. DFT often gives a metal weak moments that the real one lacks, so this one's may not be real."]}, "run_times": {"this_property": ["Our DFT code, r²SCAN single point with density of states (20 atoms, 300 k-points, 972-point k-mesh for the density of states, spin-polarised): 2.3 min on 16 vCPUs (AMD EPYC)."]}}